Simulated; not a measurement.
{"formula": "ZnMnIn4S8", "space_group": "Cm", "property": "electronic permittivity and Born charges", "method": {"name": "HSE06 perturbation theory, with the ions held, on the structure from r²SCAN+rVV10, in its magnetic order and averaged over that order's domains", "program": "dft", "known_error": "In our tests of HSE06 on 15 magnetic insulators, beside four in which it gave no value or didn't finish, the electronic permittivity was typically 6% from the measured one, and no crystal's mean error was much over 10%, except in two compounds of Eu, whose values were 20 and 51% too high, but no tested crystal was made of layers or chains."}, "notes": ["The indices and the reflectance, at normal incidence, hold well below the gap and above the vibrations, and the polarisability is by Clausius and Mossotti's relation. A single permittivity is a mean over directions, and the single index and the reflectance follow from the mean electronic permittivity. The principal indices are listed lowest first, and the birefringence is their spread.", "Tensors have x along a and y in the plane of a and b, and a Born tensor is that of the atom at its site's listed position, with a row for each direction of the field. An element's sites are numbered in the structure's order.", "The structure's stability wasn't tested in HSE06.", "The remaining notes are on the crystal's structure and ground state.", "Without a U, the gap in r²SCAN+rVV10 of a compound with moments on an open d shell can be several times too narrow.", "r²SCAN+rVV10 can choose the wrong magnetic order, or give one to a crystal that really has none."], "caution": "Some of these results are doubtful; see the notes after them.", "values": {"electronic_permittivity": 5.66, "refractive_index": 2.38, "principal_refractive_indices": [2.342, 2.393, 2.4], "birefringence": 0.059, "reflectance_below_the_gap": 0.167, "electronic_polarisability_Å3_per_formula_unit": 47.0, "electronic_permittivity_tensor": [[5.49, 0, -0.04], [0, 5.73, 0], [-0.04, 0, 5.76]], "born_charges_e": [{"site": "Zn", "mean": 2.05, "tensor": [[2.06, 0, 0.01], [0, 2.02, 0], [-0.07, 0, 2.07]]}, {"site": "Mn", "mean": 2.25, "tensor": [[1.57, 0, -0.23], [0, 2.54, 0], [-0.2, 0, 2.65]]}, {"site": "In1", "mean": 2.7, "tensor": [[2.48, 0, -0.03], [0, 2.81, 0], [-0.14, 0, 2.81]]}, {"site": "In2", "mean": 2.84, "tensor": [[2.95, 0, -0.01], [0, 2.86, 0], [0.13, 0, 2.73]]}, {"site": "In3", "mean": 3.33, "tensor": [[2.26, 0, 0.03], [0, 3.96, 0], [-0.05, 0, 3.77]]}, {"site": "In4", "mean": 2.68, "tensor": [[2.42, 0, -0.04], [0, 2.82, 0], [0.08, 0, 2.8]]}, {"site": "S1", "mean": -2.1, "tensor": [[-2.07, 0, 0], [0, -2.27, 0], [0.01, 0, -1.97]]}, {"site": "S2", "mean": -1.97, "tensor": [[-2.2, 0, 0.1], [0, -1.98, 0], [0.15, 0, -1.73]]}, {"site": "S3", "mean": -1.9, "tensor": [[-1.02, 0, 0.1], [0, -2.35, 0], [0.11, 0, -2.33]]}, {"site": "S4", "mean": -2.01, "tensor": [[-1.62, 0, 0.11], [0, -2.17, 0], [0.07, 0, -2.25]]}, {"site": "S5", "mean": -2.11, "tensor": [[-2.39, 0, -0.06], [0, -1.85, 0], [-0.08, 0, -2.09]]}, {"site": "S6", "mean": -1.85, "tensor": [[-2.0, 0, -0.15], [0, -1.64, 0], [-0.21, 0, -1.91]]}, {"site": "S7", "mean": -1.83, "tensor": [[-0.89, 0, 0.15], [0, -2.31, 0], [0.14, 0, -2.3]]}, {"site": "S8", "mean": -2.08, "tensor": [[-1.55, 0, 0.03], [0, -2.44, 0], [0.06, 0, -2.26]]}]}, "structure": {"cell": {"a": 24.998, "b": 3.879, "c": 6.701, "beta": 95.28}, "sites": [["Zn", "2a", 0, 0, 0], ["Mn", "2a", 0.1474, 0, 0.3855], ["In", "2a", 0.3007, 0, 0.7715], ["In", "2a", 0.4986, 0, 0.5113], ["In", "2a", 0.6453, 0, 0.8917], ["In", "2a", 0.7997, 0, 0.2678], ["S", "2a", 0.0945, 0, 0.0434], ["S", "2a", 0.2037, 0, 0.7354], ["S", "2a", 0.344, 0, 0.4513], ["S", "2a", 0.4657, 0, 0.8435], ["S", "2a", 0.5982, 0, 0.5323], ["S", "2a", 0.7033, 0, 0.2445], ["S", "2a", 0.8449, 0, 0.9515], ["S", "2a", 0.9632, 0, 0.3121]], "relaxed_in": "r²SCAN+rVV10", "starting_structure": "a calculated one from the Materials Project"}, "ground_state": {"method": "r²SCAN+rVV10", "program": "dft", "energy_above_hull_meV_per_atom": 37, "magnetic_order": "antiferromagnetic"}, "notes_on_the_results": {"notes": ["Those differ slightly, which adds to the error of any difference between the runs, and can by itself fail a check.", "The field's first k-mesh was too coarse, so HSE06's response is from a finer one.", "Light that passes straight through the layers has indices of 2.393 and 2.400, which differ by 0.007.", "Where the gap without exact exchange is narrow or closed, as it is here, HSE06's electronic permittivity can be far off."]}, "run_times": {"this_property": ["HSE06 single point (28 atoms, 18 k-points, spin-polarised): 2.1 min on 16 vCPUs (AMD EPYC).", "HSE06 DFPT permittivity and Born charges with their ground state (28 atoms, 18 k-points, spin-polarised): 1.9 h on 32 vCPUs (AMD EPYC).", "PBEsol+U single point, 2 runs (28 atoms, spin-polarised): 17 s (18 k-points) and 47 s (60 k-points) on 16 vCPUs (AMD EPYC).", "PBEsol+U single point with band energies, 2 runs (28 atoms, 60 k-points, spin-polarised): 63 s (bands at 29 k-points) and 2.3 min (bands at 131 k-points) on 16 vCPUs (AMD EPYC).", "HSE06 DFPT permittivity and Born charges with their ground state (28 atoms, 64 k-points, further k-points of its own for the field's response, spin-polarised): 2.5 h on 32 vCPUs (Intel Xeon).", "Together these used 143 vCPU-hours."]}}